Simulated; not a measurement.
{"formula": "Zr2Co3Al", "space_group": "P6_3/mmc", "property": "electric field gradients and quadrupole couplings", "method": {"name": "r²SCAN", "program": "dft", "known_error": "In our tests on 74 crystals, none a known magnet or with a U, 83 quadrupole couplings lay typically 10% from the measured ones, but small ones can be far off, and in four salts with nearly degenerate d orbitals Fe's Mössbauer splittings were mostly 1.6 to 3 times too large."}, "notes": ["The gradients are for atoms at rest. Vzz is the tensor's principal value of largest size. A coupling is the size of eQVzz/h, for the isotope's tabulated quadrupole moment Q (Stone, IAEA, INDC(NDS)-0833, 2021).", "The remaining notes are on the crystal's structure and ground state.", "r²SCAN puts the magnetic metals Cr, Fe and Co too low in energy beside many of their compounds, so one that has been made can seem unstable, most of all where that element is among its competing phases.", "r²SCAN can give a metal moments that are too large, or that the real one lacks, and can choose the wrong order."], "caution": "Some of these results are doubtful; see the notes after them.", "values": {"sites": {"Zr": {"Vzz_1e21_V_per_m2": 4.73, "asymmetry": 0.51, "isotope": "91Zr", "quadrupole_coupling_size_MHz": 20.1, "highest_NQR_line_MHz": 5.77}, "Co": {"Vzz_1e21_V_per_m2": 2.45, "asymmetry": 0.78, "isotope": "59Co", "quadrupole_coupling_size_MHz": 24.9, "highest_NQR_line_MHz": 5.0}, "Al": {"Vzz_1e21_V_per_m2": -1.19, "asymmetry": 0.0, "Vzz_axis": "along c", "isotope": "27Al", "quadrupole_coupling_size_MHz": 4.23, "highest_NQR_line_MHz": 1.27}}}, "structure": {"cell": {"a": 5.085, "c": 7.776}, "sites": [["Zr", "4f", "1/3", "2/3", 0.0605], ["Co", "6h", 0.8293, 0.6586, 0.25], ["Al", "2a", 0, 0, 0]], "relaxed_in": "r²SCAN", "starting_structure": "a calculated one from the Open Quantum Materials Database"}, "ground_state": {"method": "r²SCAN", "program": "dft", "energy_above_hull_meV_per_atom": 117, "magnetic_order": "ferrimagnetic"}, "notes_on_the_results": {"notes": ["Among the atoms of Al, Vzz lies along 2 different directions.", "By Löwdin's projections, Al's p orbital along the axis of Vzz holds 0.94 electrons, and the two across it 0.90 each on average. These counts move charge from anions to cations, so they compare only between sites with like neighbours, and to about 0.03 electron. In our tests an imbalance of under 0.2 electron followed the gradient poorly.", "At Zr and Co, a coarser mesh of k-points may change the gradient by up to a quarter, or by 0.04 × 10²¹ V/m² where it is small.", "The gradients are those of the magnetic state, whose order, uneven filling of the orbitals or slight distortion can give a site a gradient or an asymmetry that the structure's symmetry forbids. Where it makes a site's atoms differ, the largest is given. Vzz runs from +2.35 to +2.45 at Co. An NQR line leaves out the hyperfine field of that order, which would split it.", "The remaining notes are on the crystal's structure and ground state.", "In its magnetic order, a distortion strains the crystal by up to 2.1% and shifts atoms by up to 0.01 Å, which is averaged out in the structure that is given."]}, "run_times": {"this_property": ["r²SCAN single point with electric field gradients, 2 runs (12 atoms, spin-polarised): 43 s (480 k-points) and 79 s (1,024 k-points) on 16 vCPUs (AMD EPYC).", "r²SCAN single point (12 atoms, 700 k-points, spin-polarised): 74 s on 16 vCPUs (AMD EPYC).", "Together these used 52 vCPU-minutes."]}}